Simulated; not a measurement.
{"formula": "BaTcO4Br", "space_group": "C2/m", "property": "spin–orbit splittings at the band edges", "method": {"name": "r²SCAN with spin–orbit coupling", "program": "dft", "known_error": "In our tests on 11 semiconductors with no atom heavier than tellurium, r²SCAN's split-off energies were typically 5% under the measured ones (in Carrier and Wei, arXiv:cond-mat/0403409), while its gaps are usually too narrow, and its spin splittings have had only one test against measurement (Sakano et al., arXiv:1205.3005)."}, "notes": ["The bands, and so the gap, were made self-consistent with spin–orbit coupling, with no atom moved.", "The crystal has an inversion, which with time reversal keeps every level twofold, so no band's spins are split.", "Coordinates of k are in the reciprocal axes of the conventional cell.", "The remaining notes are on the crystal's structure and ground state.", "The gap in r²SCAN+rVV10 is typically 20 to 30% too narrow, by our tests."], "structure": {"cell": {"a": 11.041, "b": 8.033, "c": 7.466, "beta": 102.29}, "sites": [["Ba", "4i", 0.2203, 0, 0.1466], ["Tc", "4i", 0.3706, 0, 0.7485], ["O", "4i", 0.2984, 0, 0.5227], ["O", "4i", 0.4733, 0, 0.236], ["O", "8j", 0.1682, 0.3285, 0.1372], ["Br", "4i", 0.0439, 0, 0.7524]], "relaxed_in": "r²SCAN+rVV10", "starting_structure": "a calculated one from the Alexandria database"}, "values": {"r²SCAN_gap_without_the_coupling_eV": 1.43, "r²SCAN_gap_with_the_coupling_eV": 1.39, "valence_top_at": "near k = (1, 0.06, 0)", "conduction_bottom_at": "near k = (0.03, 0.19, 0.47)", "valence_spin_splitting_meV": 0, "valence_spin_splitting_coefficient_α_eV_Å": 0, "conduction_spin_splitting_meV": 0, "conduction_spin_splitting_coefficient_α_eV_Å": 0}, "ground_state": {"method": "r²SCAN+rVV10", "program": "dft", "energy_above_hull_meV_per_atom": 55, "magnetic_order": "none"}, "notes_on_the_results": {"notes": ["Without the coupling, neither edge is a threefold level that lies clear of the other bands, so no split-off energy is given."]}, "run_times": {"this_property": ["r²SCAN single point (14 atoms, 30 k-points): 13 s on 4 vCPUs (Intel Xeon).", "r²SCAN single point (14 atoms, 144 k-points): 12 s on 16 vCPUs (Intel Xeon).", "r²SCAN single point with band energies, 2 runs (14 atoms, 30 k-points): 12 s (bands at 75 k-points) and 22 s (bands at 66 k-points) on 16 vCPUs (Intel Xeon).", "r²SCAN single point with band energies (14 atoms, 30 k-points, bands at 15 k-points): 12 s on 4 vCPUs (Intel Xeon).", "r²SCAN+SOC single point with band energies (14 atoms, 30 k-points, with a search for the band edges over many further k-points): 20 s on 16 vCPUs (AMD EPYC).", "Together these used 19 vCPU-minutes."]}}